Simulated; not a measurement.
{"formula": "ScAl3", "space_group": "Pm-3m", "property": "dilute substitutional solute", "of": {"solute": "Hf"}, "method": {"name": "r²SCAN supercell, relaxed in a fixed cell and corrected for its strain", "program": "dft", "known_error": "In pure non-magnetic metals, plain r²SCAN missed 22 measured heats of solution by 0.13 eV on average and up to 0.5, 32 changes of volume by 0.6 Å³ and up to 3.8, with transition metals' the worst, and 18 bindings with a vacancy by 0.07 eV and up to 0.2, and all three heats at saturation were 0.3 to 0.7 eV too high; no compound was checked."}, "notes": ["One atom of Hf took the place of one of Sc or Al in a supercell of 48 atoms that repeats every 10.0 Å, and the atoms were relaxed in the fixed cell. Each of two unlike sites was calculated.", "No site between the atoms was calculated. Each relaxation kept its starting symmetry, so a lower form with less would have been missed. Zero-point motion and the entropy of vibrations are left out."], "caution": "The crystal's structure or ground state is in some doubt; see the notes after the results.", "structure": {"cell": {"a": 4.086}, "sites": [["Sc", "1a", 0, 0, 0], ["Al", "3c", 0, 0.5, 0.5]], "relaxed_in": "r²SCAN", "starting_structure": "a calculated one from the Materials Project"}, "values": {"replaces": "Sc", "heat_of_solution_from_its_element_eV": -1.76, "chemical_potential_of_the_replaced_atom_for_that_heat_from_its_element_eV": -1.92, "heat_of_solution_at_saturation_eV": -0.01, "change_of_volume_Å3_per_solute_atom": -1.9, "strongest_binding_with_a_neighbouring_vacancy_that_is_not_rare_at_that_chemical_potential_eV": 0.05, "that_vacancy_is_of": "Sc"}, "ground_state": {"method": "r²SCAN", "program": "dft", "energy_above_hull_meV_per_atom": 0, "magnetic_order": "none"}, "notes_on_the_results": {"notes": ["Its heat of solution on Sc is −1.76 eV, counted from hcp Hf (space group P6_3/mmc), so dissolving it gives off heat. That is for the growth of the host that favours the solute most, with a chemical potential, counted from the element at 0 K, of −1.92 eV for Sc, in equilibrium with elemental Al. It would be 0.90 eV on Al, in the growth that favours each. So those differences aren't site preferences. In a growth in which the host is poorest in Sc, the Hf prefers the site of Sc to that of Al by 3.00 eV. In a growth in which the host is poorest in Al, the Hf prefers the site of Sc to that of Al by 1.67 eV. At saturation the heat on Sc is −0.01 eV, with chemical potentials, counted from the elements at 0 K, of −1.10 eV for Hf and −1.27 eV for Sc, in equilibrium with solid HfAl₃ from the Materials Project. With little or no cost even then, it may dissolve far beyond the dilute limit, or form a compound that isn't listed.", "Relaxing moves the nearest atoms: 12 Al by under 0.01 Å on average. By the cell's stress and the host's bulk modulus, each atom of Hf would shrink the crystal by 1.9 Å³, or 11% of a mean atom's volume. No moment was put on the solute.", "Its binding energy with a vacancy of Sc at 4.09 Å is 0.05 eV, so they attract. There the Hf, which is on Sc, moves 0.01 Å away from the empty site. With other neighbours it is 0.06 eV for Al at 2.89 Å. Each is counted from the solute and the vacancy in cells of their own, with every cell corrected for its strain. A lone vacancy takes 0.53 eV on Sc and 1.52 eV on Al, in the growth for which the heat of solution is given. A kind that takes over 0.3 eV more than the cheapest is rare, and its binding doesn't count.", "The remaining notes are on the crystal's structure and ground state.", "Learned potentials relaxed some other structures of this formula and put them higher, and DFT didn't calculate them, so one may still be lower."]}, "run_times": {"this_property": ["Choice of a supercell: 2 s on 16 vCPUs (Intel Xeon).", "r²SCAN single point, 3 runs (4 atoms, 2,304 k-points): 13 to 18 s each on 4 vCPUs (AMD EPYC), summing to 48 s.", "r²SCAN single point, 12 runs: from 25 s (47 atoms, 3×3×3 k-mesh, spin-polarised) to 2.4 min (47 atoms, 192 k-points) on 16 vCPUs (AMD EPYC), summing to 12 min.", "r²SCAN relaxation in a fixed cell, 12 runs (3×3×3 k-mesh): from 12 s (48 atoms, 4 steps) to 34 s (47 atoms, 4 steps) on 16 vCPUs (AMD EPYC), summing to 4.5 min.", "Together these used 4.6 vCPU-hours.", "Its runs, timed or not, include those on the perfect crystal, but not any shared ones behind its elements' energies and its competing phases."]}}